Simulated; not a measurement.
{"formula": "C16H12FIO2S", "space_group": "P-1", "property": "band gap", "method": {"name": "HSE06, without phonons or spin–orbit coupling, but for the values that name the coupling", "program": "dft", "known_error": "In our tests on crystals of molecules or rare-gas atoms, HSE06's gap was 2 to 4.6 eV narrower than our G₀W₀'s and 3.8 narrower than one measured band gap, though 0.3 above one edge of absorption."}, "notes": ["The change that spin–orbit coupling makes to the gap is from HSE06 made self-consistent with it.", "Coordinates of k are in the reciprocal axes of the conventional cell."], "structure": {"cell": {"a": 8.855, "b": 9.167, "c": 10.116, "alpha": 70.74, "beta": 79.7, "gamma": 70.01}, "sites": [["C", "2i", 0.0319, 0.0504, 0.1813], ["C", "2i", 0.0882, 0.1836, 0.3506], ["C", "2i", 0.1017, 0.0588, 0.2994], ["C", "2i", 0.1105, 0.4813, 0.2034], ["C", "2i", 0.1483, 0.5742, 0.269], ["C", "2i", 0.1781, 0.4714, 0.0701], ["C", "2i", 0.1878, 0.1185, 0.4673], ["C", "2i", 0.2225, 0.1807, 0.5633], ["C", "2i", 0.258, 0.658, 0.2005], ["C", "2i", 0.2569, 0.954, 0.4763], ["C", "2i", 0.2854, 0.5574, 0.0001], ["C", "2i", 0.3222, 0.6489, 0.0674], ["C", "2i", 0.327, 0.0703, 0.6632], ["C", "2i", 0.3642, 0.8429, 0.5739], ["C", "2i", 0.3978, 0.9067, 0.669], ["C", "2i", 0.4402, 0.6698, 0.575], ["H", "2i", 0.0205, 0.0492, 0.7848], ["H", "2i", 0.0613, 0.836, 0.8597], ["H", "2i", 0.095, 0.5799, 0.373], ["H", "2i", 0.1248, 0.0297, 0.0963], ["H", "2i", 0.1473, 0.398, 0.0204], ["H", "2i", 0.1711, 0.3071, 0.5604], ["H", "2i", 0.2928, 0.7292, 0.2494], ["H", "2i", 0.3383, 0.5546, 0.8955], ["H", "2i", 0.3506, 0.6148, 0.5696], ["H", "2i", 0.4808, 0.827, 0.7482], ["H", "2i", 0.5052, 0.5996, 0.6689], ["H", "2i", 0.4728, 0.3395, 0.5158], ["O", "2i", 0.1118, 0.5584, 0.5874], ["O", "2i", 0.2046, 0.9184, 0.3742], ["S", "2i", 0.0395, 0.6182, 0.7123], ["I", "2i", 0.3814, 0.1503, 0.817], ["F", "2i", 0.4254, 0.7341, -0.0001]], "relaxed_in": "r²SCAN+rVV10", "starting_structure": "a measured one from the Crystallography Open Database"}, "values": {"band_gap_eV": 4.23, "gap_type": "direct", "valence_top_at": "zone-boundary point k = (0, 0.5, 0)", "conduction_bottom_at": "zone-boundary point k = (0, 0.5, 0)", "least_direct_gap_eV": 4.23, "band_gap_with_spin_orbit_eV": 4.22, "least_direct_gap_with_spin_orbit_eV": 4.22}, "ground_state": {"method": "r²SCAN+rVV10", "program": "dft", "energy_above_hull_meV_per_atom": 249, "band_gap_eV": 3.51, "band_gap_with_spin_orbit_eV": 3.5, "magnetic_order": "none"}, "run_times": {"this_property": ["HSE06 single point with band energies (66 atoms, 8 k-points, bands at 4 k-points): 44 s on 32 vCPUs (Intel Xeon).", "HSE06 single point (66 atoms, 8 k-points): 36 s on 32 vCPUs (Intel Xeon).", "HSE06+SOC single point (66 atoms, 8 k-points): 3.3 min on 32 vCPUs (Intel Xeon).", "Together these used 2.5 vCPU-hours."]}}